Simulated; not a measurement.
{"formula": "C17H13NO3", "space_group": "P-1", "property": "electric field gradients and quadrupole couplings", "method": {"name": "r²SCAN+rVV10", "program": "dft", "known_error": "In our tests on 74 crystals, 83 quadrupole couplings of various elements lay typically 10% from the measured ones, and within 25% four times in five, though small ones can be far off."}, "notes": ["The gradients are for atoms at rest. Vzz is the tensor's principal value of largest size. A coupling is the size of eQVzz/h, for the isotope's tabulated quadrupole moment Q (Stone, IAEA, INDC(NDS)-0833, 2021). A site's number counts its element's sites in the structure's order.", "Our tests had no ²H, and no ¹⁴N in a molecule. Where water or a CH₃, NH₃ or NH₄ group turns, a measured coupling is an average, and can be far smaller.", "The remaining notes are on the crystal's structure and ground state.", "In a crystal of molecules, the gap in r²SCAN+rVV10 was typically 35 to 45% narrower than by G₀W₀ in our tests."], "caution": "Some of these results are doubtful; see the notes after them.", "values": {"sites": {"C1": {"Vzz_1e21_V_per_m2": -3.69, "asymmetry": 0.77}, "C2": {"Vzz_1e21_V_per_m2": 3.4, "asymmetry": 0.14}, "C3": {"Vzz_1e21_V_per_m2": 1.7, "asymmetry": 0.97}, "C4": {"Vzz_1e21_V_per_m2": 2.95, "asymmetry": 0.03}, "C5": {"Vzz_1e21_V_per_m2": 3.14, "asymmetry": 0.59}, "C6": {"Vzz_1e21_V_per_m2": 4.05, "asymmetry": 0.19}, "C7": {"Vzz_1e21_V_per_m2": 3.55, "asymmetry": 0.08}, "C8": {"Vzz_1e21_V_per_m2": 1.6, "asymmetry": 0.8}, "C9": {"Vzz_1e21_V_per_m2": -3.09, "asymmetry": 0.21}, "C10": {"Vzz_1e21_V_per_m2": 2.99, "asymmetry": 0.07}, "C11": {"Vzz_1e21_V_per_m2": 2.19, "asymmetry": 0.23}, "C12": {"Vzz_1e21_V_per_m2": 2.47, "asymmetry": 0.06}, "C13": {"Vzz_1e21_V_per_m2": 3.05, "asymmetry": 0.34}, "C14": {"Vzz_1e21_V_per_m2": 2.94, "asymmetry": 0.16}, "C15": {"Vzz_1e21_V_per_m2": 0.95, "asymmetry": 0.85}, "C16": {"Vzz_1e21_V_per_m2": 3.31, "asymmetry": 0.18}, "C17": {"Vzz_1e21_V_per_m2": 2.76, "asymmetry": 0.07}, "H1": {"Vzz_1e21_V_per_m2": 2.91, "asymmetry": 0.03, "isotope": "2H", "quadrupole_coupling_size_MHz": 0.201, "highest_NQR_line_MHz": 0.153}, "H2": {"Vzz_1e21_V_per_m2": 2.71, "asymmetry": 0.08, "isotope": "2H", "quadrupole_coupling_size_MHz": 0.188, "highest_NQR_line_MHz": 0.144}, "H3": {"Vzz_1e21_V_per_m2": 2.83, "asymmetry": 0.05, "isotope": "2H", "quadrupole_coupling_size_MHz": 0.196, "highest_NQR_line_MHz": 0.149}, "H4": {"Vzz_1e21_V_per_m2": 2.75, "asymmetry": 0.07, "isotope": "2H", "quadrupole_coupling_size_MHz": 0.19, "highest_NQR_line_MHz": 0.146}, "H5": {"Vzz_1e21_V_per_m2": 2.92, "asymmetry": 0.05, "isotope": "2H", "quadrupole_coupling_size_MHz": 0.202, "highest_NQR_line_MHz": 0.154}, "H6": {"Vzz_1e21_V_per_m2": 2.86, "asymmetry": 0.08, "isotope": "2H", "quadrupole_coupling_size_MHz": 0.197, "highest_NQR_line_MHz": 0.152}, "H7": {"Vzz_1e21_V_per_m2": 2.91, "asymmetry": 0.07, "isotope": "2H", "quadrupole_coupling_size_MHz": 0.201, "highest_NQR_line_MHz": 0.154}, "H8": {"Vzz_1e21_V_per_m2": 2.92, "asymmetry": 0.05, "isotope": "2H", "quadrupole_coupling_size_MHz": 0.202, "highest_NQR_line_MHz": 0.154}, "H9": {"Vzz_1e21_V_per_m2": 2.7, "asymmetry": 0.07, "isotope": "2H", "quadrupole_coupling_size_MHz": 0.186, "highest_NQR_line_MHz": 0.143}, "H10": {"Vzz_1e21_V_per_m2": 2.66, "asymmetry": 0.05, "isotope": "2H", "quadrupole_coupling_size_MHz": 0.184, "highest_NQR_line_MHz": 0.14}, "H11": {"Vzz_1e21_V_per_m2": 2.85, "asymmetry": 0.06, "isotope": "2H", "quadrupole_coupling_size_MHz": 0.197, "highest_NQR_line_MHz": 0.15}, "H12": {"Vzz_1e21_V_per_m2": 2.77, "asymmetry": 0.07, "isotope": "2H", "quadrupole_coupling_size_MHz": 0.192, "highest_NQR_line_MHz": 0.147}, "H13": {"Vzz_1e21_V_per_m2": 2.73, "asymmetry": 0.04, "isotope": "2H", "quadrupole_coupling_size_MHz": 0.189, "highest_NQR_line_MHz": 0.143}, "O1": {"Vzz_1e21_V_per_m2": 16.4, "asymmetry": 0.51, "isotope": "17O", "quadrupole_coupling_size_MHz": 10.2, "highest_NQR_line_MHz": 2.91}, "O2": {"Vzz_1e21_V_per_m2": -14.5, "asymmetry": 0.13, "isotope": "17O", "quadrupole_coupling_size_MHz": 8.96, "highest_NQR_line_MHz": 2.68}, "O3": {"Vzz_1e21_V_per_m2": -14.7, "asymmetry": 0.06, "isotope": "17O", "quadrupole_coupling_size_MHz": 9.09, "highest_NQR_line_MHz": 2.73}, "N": {"Vzz_1e21_V_per_m2": -7.25, "asymmetry": 0.08, "Vzz_axis": "at 89° to its shortest bond (to C)", "isotope": "14N", "quadrupole_coupling_size_MHz": 3.58, "highest_NQR_line_MHz": 2.76}}}, "structure": {"cell": {"a": 7.256, "b": 8.297, "c": 10.301, "alpha": 85.98, "beta": 85.55, "gamma": 87.19}, "sites": [["C", "2i", 0.0227, 0.3559, 0.4056], ["C", "2i", 0.0567, 0.8518, 0.4179], ["C", "2i", 0.115, 0.7403, 0.5154], ["C", "2i", 0.1845, 0.9445, 0.3431], ["C", "2i", 0.1841, 0.7232, 0.8382], ["C", "2i", 0.209, 0.576, 0.7514], ["C", "2i", 0.1901, 0.7646, 0.075], ["C", "2i", 0.2485, 0.439, 0.8492], ["C", "2i", 0.251, 0.5002, 0.9718], ["C", "2i", 0.2824, 0.2762, 0.8339], ["C", "2i", 0.2914, 0.4026, 0.0812], ["C", "2i", 0.3214, 0.1746, 0.9433], ["C", "2i", 0.3026, 0.7203, 0.5382], ["C", "2i", 0.3271, 0.2381, 0.0644], ["C", "2i", 0.3599, 0.5965, 0.6416], ["C", "2i", 0.371, 0.9247, 0.3657], ["C", "2i", 0.43, 0.8129, 0.4626], ["H", "2i", 0.0894, 0.1315, 0.5966], ["H", "2i", 0.1123, 0.7003, 0.1556], ["H", "2i", 0.1359, 0.0323, 0.2693], ["H", "2i", 0.1151, 0.8773, 0.048], ["H", "2i", 0.2769, 0.2276, 0.7395], ["H", "2i", 0.2923, 0.4504, 0.1763], ["H", "2i", 0.3456, 0.0462, 0.9331], ["H", "2i", 0.3596, 0.1583, 0.1482], ["H", "2i", 0.3258, 0.7901, 0.1057], ["H", "2i", 0.3859, 0.4789, 0.5995], ["H", "2i", 0.4727, 0.9979, 0.3092], ["H", "2i", 0.4249, 0.2015, 0.5184], ["H", "2i", 0.489, 0.627, 0.6799], ["O", "2i", 0.0324, 0.5525, 0.6999], ["O", "2i", 0.1477, 0.8631, 0.8012], ["O", "2i", 0.1831, 0.3633, 0.43], ["N", "2i", 0.209, 0.6668, 0.9636]], "relaxed_in": "r²SCAN+rVV10", "starting_structure": "a measured one from the Crystallography Open Database"}, "ground_state": {"method": "r²SCAN+rVV10", "program": "dft", "energy_above_hull_meV_per_atom": 192, "magnetic_order": "none"}, "notes_on_the_results": {"notes": ["By Löwdin's projections, N's p orbital along the axis of Vzz holds 1.54 electrons, and the two across it 1.19 each on average. These counts move charge from anions to cations, so they compare only between sites with like neighbours, and to about 0.03 electron. In our tests such counts followed large changes of a gradient, but not always those of about 10%.", "Where the asymmetry is near 1, Vzz's sign and axis say little.", "The remaining notes are on the crystal's structure and ground state.", "The crystal's relaxation moved far from the starting structure.", "Its volume ends 8% smaller and its cell's b ends 8% shorter than in the measured structure from which it began. The calculation leaves out thermal and zero-point expansion."]}, "run_times": {"this_property": ["r²SCAN+rVV10 single point with electric field gradients (68 atoms, 72 k-points): 17 s on 16 vCPUs (AMD EPYC).", "r²SCAN+rVV10 single point (68 atoms, 72 k-points): 27 s on 16 vCPUs (AMD EPYC).", "Together these used 12 vCPU-minutes."]}}